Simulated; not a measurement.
{"formula": "KGeAs", "space_group": "P6_3mc", "property": "relaxed structure and formation energy", "method": {"name": "r²SCAN+rVV10", "program": "dft"}, "notes": ["A learned potential took the relaxation's first steps, and DFT finished it. No distortion of lower symmetry was looked for, except any that an order of spins or orbitals brings, so the crystal may be unstable against one.", "The hull is built from a list of measured and predicted phases of these elements, in the same method. Most of those were relaxed by a learned potential and then loosely by DFT, which in a few left the potential's cell as it was.", "The formation energy is relative to bcc K, diamond Ge and grey As.", "Our list of phases has no other structure of this formula, so none was compared."], "caution": "Some of these results are doubtful; see the notes after them.", "values": {"formation_energy_eV_per_atom": -0.404, "energy_above_hull_meV_per_atom": 25, "cohesive_energy_eV_per_atom": 3.09, "band_gap_eV": 0.66, "gap_is_direct": false, "least_direct_gap_eV": 0.69, "density_g_per_cm3": 3.86, "volume_Å3_per_atom": 26.77, "magnetic_order": "none", "dimensions_of_bonding": 3, "is_polar": true, "nearest_neighbours_Å": {"Ge–As": 2.54, "K–As": 3.29}, "neighbours": {"K": "3 As at 3.29 Å [KAs₃, with angles of 72°; 1 more As at 3.76 Å]", "Ge": "3 As at 2.54 Å [GeAs₃ trigonal pyramid]", "As": "3 Ge at 2.54 Å and 3 K at 3.29 Å [AsGe₃K₃ octahedron, angles 72 to 100°]"}, "shortest_distances_of_other_pairs_Å": {"K–Ge": 3.41, "K–K": 3.87, "Ge–Ge": 3.87}, "lowest_mixture_of_other_formulas": [{"formula": "K2GeAs2", "space_group": "Ibam", "share_of_atoms": 0.833, "formation_energy_eV_per_atom": -0.514, "structure_is_from": "the Materials Project"}, {"formula": "Ge", "share_of_atoms": 0.167}], "energy_above_that_mixture_meV_per_atom": 25}, "structure": {"cell": {"a": 3.873, "c": 12.36}, "sites": [["K", "2b", "1/3", "2/3", 0], ["Ge", "2a", 0, 0, 0.2078], ["As", "2b", "1/3", "2/3", 0.3046]], "relaxed_in": "r²SCAN+rVV10", "before_relaxation": {"source": "a calculated one, made by putting other elements into a structure from the Materials Project or the Crystallography Open Database and relaxing it with the learned potential PET-OMat", "space_group": "P6_3mc", "cell": {"a": 3.95, "c": 12.597}, "sites": [["K", "2b", "1/3", "2/3", 0], ["Ge", "2a", 0, 0, 0.2089], ["As", "2b", "1/3", "2/3", 0.3049]]}}, "notes_on_the_results": {"notes": ["With a gap as narrow as this crystal's, r²SCAN+rVV10 can put the wrong valley lowest, as it does in Ge.", "Through its 3 As, Ge shares corners with 6 Ge (Ge–As–Ge 100°). That count leaves out K.", "The strongest bonds, judged by their lengths, form a three-dimensional network only if contacts that aren't among the listed neighbours are counted too, of which the shortest is K–Ge at 3.41 Å.", "The relaxed crystal is itself among the listed phases, one built by analogy with a form of KSnAs.", "No moments survive from a start with parallel spins.", "The band gap is indirect, from a point near k = (0.05, 0, 0) to Γ. At their nearest, the two edges' k-points lie 0.09 Å⁻¹ apart. The least direct gap lies at Γ. Here k is in the reciprocal axes of the conventional cell.", "At its size, the gap in r²SCAN+rVV10 is typically 20 to 40% too narrow, by our tests, and can be under half the real one."], "on_the_method": {"known_error": "On compounds with a large volume per atom in our tests, it missed measured formation enthalpies by 0.06 eV per atom and volumes by 1.7% on average. Its competing phases and elements may have used any of our builds. Put on one zero, their energies agreed within 0.13 meV per atom in nine of ten, but about one magnetic run in fifty ended in another state."}}, "run_times": {"relaxation_and_ground_state": ["The learned potential PET-MAD, first guess at the structure, which DFT may not use (6 atoms): 9 s on 4 vCPUs (AMD EPYC).", "r²SCAN+rVV10 single point, 2 runs (6 atoms): 13 s (72 k-points, spin-polarised) and 16 s (300 k-points) on 4 vCPUs (Intel Xeon).", "r²SCAN+rVV10 relaxation (6 atoms, 192 k-points, 6 steps): 21 s on 4 vCPUs (Intel Xeon).", "r²SCAN+rVV10 single point with band energies, 2 runs (6 atoms, 192 k-points): 13 s (bands at 13 k-points) and 25 s (bands at 90 k-points) on 4 vCPUs (Intel Xeon).", "Together these used 6.5 vCPU-minutes."]}}